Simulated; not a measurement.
{"formula": "HoBiBr6", "space_group": "C2", "property": "relaxed structure and formation energy", "method": {"name": "r²SCAN+rVV10", "program": "Our DFT code, and our DFT code for spin–orbit coupling", "known_error": "On layered crystals in our tests, it missed measured formation enthalpies by 0.08 eV per atom and volumes by 1.9% on average. Its competing phases and elements may have used any of our builds. Put on one zero, their energies agreed within 0.13 meV per atom in nine of ten, but about one magnetic run in fifty ended in another state."}, "notes": ["The values with spin–orbit coupling rest on a further run, with no atom moved. All the others leave it out. In our tests on four compounds of Pb, formation energies lay 0.12 eV per atom below measured enthalpies on average without the coupling, and 0.03 below with it.", "The hull is built from a list of measured and predicted phases of these elements, in the same method. Most of those were relaxed by a learned potential and then loosely by DFT, which in a few left the potential's cell as it was.", "A label such as Br1 counts that element's sites, in the structure's order.", "Through its 6 Br, Ho shares edges with 3 Bi. Through its 6 Br, Bi shares edges with 3 Ho.", "Our list of phases has no other structure of this formula, so none was compared.", "Ho is calculated as trivalent, with its 4f electrons held in the core, so their moment and levels are left out. Its PAW file is pslibrary's, regenerated with an added f projector that was set by agreement with VASP.", "Without spin–orbit coupling, the gap in r²SCAN+rVV10 of a compound of Pb, Bi or Po can be far wider than the real one, as it is in PbTe and Bi₂Te₃.", "With spin–orbit coupling a gap in r²SCAN+rVV10 is usually too narrow, so it needn't be nearer the real one than the gap without."], "values": {"formation_energy_eV_per_atom": -1.47, "energy_above_hull_meV_per_atom": 0, "band_gap_eV": 3.91, "gap_is_direct": false, "least_direct_gap_eV": 3.95, "density_g_per_cm3": 5.12, "volume_Å3_per_atom": 34.56, "magnetic_order_without_4f_moments": "none", "formation_energy_with_spin_orbit_eV_per_atom": -1.42, "band_gap_with_spin_orbit_eV": 2.76, "least_direct_gap_with_spin_orbit_eV": 2.83, "dimensions_of_bonding": 2, "is_polar": true, "nearest_neighbours_Å": {"Ho–Br": 2.78, "Bi–Br": 2.86}, "neighbours": {"Ho": "6 Br at 2.78 Å [HoBr₆ octahedron]", "Bi": "6 Br (2 at 2.86 and 4 at 2.87 Å) [BiBr₆ octahedron, angles 85 to 92°]", "Br1": "1 Ho at 2.78 Å and 1 Bi at 2.86 Å", "Br2": "1 Ho at 2.78 Å and 1 Bi at 2.87 Å", "Br3": "1 Ho at 2.78 Å and 1 Bi at 2.87 Å"}, "lowest_mixture_of_other_formulas": [{"formula": "BiBr3", "space_group": "C2/m", "share_of_atoms": 0.5, "formation_energy_eV_per_atom": -0.814, "structure_is_from": "the Materials Project"}, {"formula": "HoBr3", "space_group": "C2/m", "share_of_atoms": 0.5, "formation_energy_eV_per_atom": -2.124, "structure_is_by_analogy": true}], "energy_above_that_mixture_meV_per_atom": -1}, "structure": {"cell": {"a": 7.094, "b": 12.276, "c": 6.769, "beta": 110.27}, "sites": [["Ho", "2a", 0, 0, 0], ["Bi", "2a", 0, 0.6673, 0], ["Br", "4c", 0.2394, 0.0025, 0.7504], ["Br", "4c", 0.237, 0.8385, 0.2562], ["Br", "4c", 0.2523, 0.6593, 0.7485]], "relaxed_in": "r²SCAN+rVV10", "before_relaxation": {"source": "a calculated one from the Open Quantum Materials Database", "space_group": "C2", "cell": {"a": 7.203, "b": 12.504, "c": 7.082, "beta": 110.44}, "sites": [["Ho", "2a", 0, 0, 0], ["Bi", "2a", 0, 0.6673, 0], ["Br", "4c", 0.233, 0.0078, 0.7555], ["Br", "4c", 0.2339, 0.8384, 0.2444], ["Br", "4c", 0.2468, 0.6546, 0.755]]}}, "notes_on_the_results": {"notes": ["DFT reaches this structure both by itself and after a learned potential has taken the relaxation's first steps. No distortion of lower symmetry was looked for, except any that an order of spins or orbitals brings, so the crystal may be unstable against one.", "The strongest bonds, judged by their lengths, form layers, and the shortest contact between those is Br–Br at 3.88 Å.", "The formation energy is relative to hcp Ho (with weak ferromagnetic 5d moments in r²SCAN+rVV10; another order or stacking of that metal may lie slightly lower), rhombohedral Bi and solid Br₂.", "Formation energies here have false steps from one lanthanide to the next. The energy above the hull mostly cancels these steps. These calculations overstate the lanthanides' contraction. In our r²SCAN tests against measured cells, insulators' volumes were typically 2% too large with Pr or Nd and 1 to 2% too small with Dy to Tm, against 0.5% too large with Y, La or Lu.", "No moments survive from a start with parallel spins.", "The band gap is indirect, from a point near k = (0.2, 0.2, 0.21) to the zone-boundary point k = (0.5, 0.5, −0.5). The least direct gap lies at a point near k = (0.2, 0, 0.24). Here k is in the reciprocal axes of the conventional cell.", "The earlier builds can't add it with PAW files that hold 4f electrons in the core. The two runs' gaps are 2.75 eV with the coupling and 3.91 eV without it, and the gap that is given adds that change to the ground state's own."]}, "run_times": {"relaxation_and_ground_state": ["The learned potential PET-OMat, first guess at the structure, which DFT may not use (8 atoms): 15 s on 4 vCPUs (AMD EPYC).", "Our DFT code, r²SCAN+rVV10 single point, 2 runs (8 atoms, spin-polarised): 15 s (36 k-points) and 19 s (30 k-points) on 4 vCPUs (Intel Xeon 6975P-C).", "Our DFT code, r²SCAN+rVV10 relaxation, 5 runs (8 atoms): from 17 s (3×3×3 k-mesh, 3 steps) to 30 s (36 k-points, 2 steps) on 4 vCPUs, summing to 1.9 min.", "Our DFT code, r²SCAN+rVV10 single point with band energies, 3 runs (8 atoms, 36 k-points): from 23 s (bands at 50 k-points) to 25 s (bands at 66 k-points) on 4 vCPUs (Intel Xeon), summing to 71 s.", "Our DFT code, r²SCAN+rVV10 single point with band energies (8 atoms, 3×3×3 k-mesh, bands at 13 k-points): 14 s on 4 vCPUs (Intel Xeon).", "Our DFT code, r²SCAN+rVV10+SOC single point with band energies (8 atoms, 3×3×3 k-mesh, bands at 13 k-points, with a search for the band edges over many further k-points): 3.1 min on 4 vCPUs (Intel Xeon).", "Together these used 29 vCPU-minutes."]}}